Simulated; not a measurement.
{"formula": "K3Tb2ErS6", "space_group": "C2/m", "property": "electric field gradients and quadrupole couplings", "method": {"name": "r²SCAN+rVV10", "program": "our DFT code", "known_error": "In our tests on 74 crystals, 83 quadrupole couplings of various elements lay typically 10% from the measured ones, and within 25% four times in five, though small ones can be far off."}, "notes": ["The gradients are for atoms at rest. Vzz is the tensor's principal value of largest size. A coupling is the size of eQVzz/h, for the isotope's tabulated quadrupole moment Q (Stone, IAEA, INDC(NDS)-0833, 2021). A site's number counts its element's sites in the structure's order.", "Any hyperfine field from the 4f moments of Tb and Er is left out.", "The remaining notes are on the crystal's structure and ground state.", "Tb and Er are calculated as trivalent, with their 4f electrons held in the core, so those moments and levels are left out. Their PAW files are pslibrary's, regenerated with an added f projector that was set by agreement with VASP.", "The gap in r²SCAN+rVV10 is usually too narrow, but the 4f levels that are left out, above all Pr's and Tb's, can really lie inside a wide gap, and make the real one narrower still."], "structure": {"cell": {"a": 6.958, "b": 12.053, "c": 7.628, "beta": 107.71}, "sites": [["K", "2a", 0, 0, 0], ["K", "4g", 0, 0.3328, 0], ["Tb", "4h", 0, 0.1666, 0.5], ["Er", "2d", 0, 0.5, 0.5], ["S", "4i", 0.2383, 0, 0.7043], ["S", "8j", 0.233, 0.3351, 0.7041]], "relaxed_in": "r²SCAN+rVV10", "starting_structure": "a calculated one from the Alexandria database"}, "values": {"sites": {"K1": {"Vzz_1e21_V_per_m2": -1.89, "asymmetry": 0.03, "Vzz_axis": "at 45° to its shortest bond (to S)", "isotope": "39K", "quadrupole_coupling_size_MHz": 2.75, "highest_NQR_line_MHz": 1.38}, "K2": {"Vzz_1e21_V_per_m2": -1.88, "asymmetry": 0.01, "Vzz_axis": "at 45° to its shortest bond (to S)", "isotope": "39K", "quadrupole_coupling_size_MHz": 2.74, "highest_NQR_line_MHz": 1.37}, "Tb": {"Vzz_1e21_V_per_m2": null}, "Er": {"Vzz_1e21_V_per_m2": null}, "S1": {"Vzz_1e21_V_per_m2": 0.23, "asymmetry": 0.11, "isotope": "33S", "quadrupole_coupling_size_MHz": 0.393, "highest_NQR_line_MHz": 0.197}, "S2": {"Vzz_1e21_V_per_m2": 0.23, "asymmetry": 0.1, "isotope": "33S", "quadrupole_coupling_size_MHz": 0.385, "highest_NQR_line_MHz": 0.193}}}, "ground_state": {"method": "r²SCAN+rVV10", "program": "our DFT code", "energy_above_hull_meV_per_atom": 1, "magnetic_order_without_4f_moments": "none"}, "notes_on_the_results": {"notes": ["In 10²¹ V/m², Vzz comes out as +4.18 (asymmetry 0.00) at Tb and +3.3 (asymmetry 0.01) at Er. That isn't given as a value, since the 4f electrons are frozen as a round shell, which leaves out their own gradient."]}, "run_times": {"this_property": ["Our DFT code, r²SCAN+rVV10 single point with electric field gradients (12 atoms, 135 k-points): 9 s on 16 vCPUs (Intel Xeon)."]}}